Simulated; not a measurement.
{"formula": "Ti4W2C3S3", "space_group": "C2/c", "property": "relaxed structure and formation energy", "method": {"name": "r²SCAN", "program": "our DFT code", "known_error": "On compounds other than oxides and halides in our tests, it missed measured formation enthalpies by 0.06 eV per atom and volumes by 1.6% on average. Its competing phases and elements may have used any of our builds. Put on one zero, their energies agreed within 0.13 meV per atom in nine of ten, but about one magnetic run in fifty ended in another state."}, "notes": ["A learned potential took the relaxation's first steps, and DFT finished it. No distortion of lower symmetry was looked for, except any that an order of spins or orbitals brings, so the crystal may be unstable against one.", "The values with spin–orbit coupling rest on a further run, with no atom moved. All the others leave it out. In our tests on six compounds, our DFT code and VASP differed by 0.01 eV per atom on average in the coupling's effect on the formation energy.", "The hull is built from a list of measured and predicted phases of these elements, in the same method. Most of those were relaxed by a learned potential and then loosely by DFT, which in a few left the potential's cell as it was.", "In our tests the cohesive energies of 22 transition metals missed by 0.4 eV per atom on average, and a compound carries its elements' errors in proportion.", "The states at the Fermi level are averaged over about 0.1 eV.", "A label such as Ti1 counts that element's sites, in the structure's order.", "Our list of phases has no other structure of this formula, so none was compared."], "values": {"formation_energy_eV_per_atom": -1.006, "energy_above_hull_meV_per_atom": 95, "cohesive_energy_eV_per_atom": 6.54, "band_gap_eV": 0.0, "states_at_fermi_level_per_eV_per_atom": 0.34, "unenhanced_sommerfeld_coefficient_mJ_per_K2_per_mol_of_atoms": 0.81, "density_g_per_cm3": 7.58, "volume_Å3_per_atom": 12.62, "magnetic_order": "none", "formation_energy_with_spin_orbit_eV_per_atom": -0.995, "band_gap_with_spin_orbit_eV": 0.0, "states_at_fermi_level_with_spin_orbit_per_eV_per_atom": 0.34, "dimensions_of_bonding": 3, "is_polar": false, "nearest_neighbours_Å": {"W–C": 2.1, "Ti–C": 2.13, "Ti–S": 2.53}, "neighbours": {"Ti1 and Ti2": "3 C at 2.13 to 2.16 Å, 3 S at 2.53 Å, 4 W (1 at 2.78 and 3 at 3.23 to 3.25 Å) and 6 Ti (2 at 2.87 and 4 at 3.24 to 3.38 Å) [TiC₃S₃ octahedron, angles 80 to 98°]", "W": "3 C (1 at 2.10 and 2 at 2.14 Å), 3 S (2 at 2.57 and 1 at 2.59 Å), 1 W at 2.71 Å and 8 Ti (2 at 2.78 and 6 at 3.23 to 3.25 Å) [WC₃S₃ octahedron, angles 76 to 102°]", "C1": "2 W at 2.10 Å and 4 Ti at 2.16 Å", "C2": "4 Ti (1 at 2.13, 1 at 2.14 and 2 at 2.16 Å) and 2 W at 2.14 Å", "S1 and S2": "4 Ti at 2.53 Å and 2 W at 2.57 to 2.59 Å"}, "lowest_mixture_of_other_formulas": [{"formula": "Ti2CS", "space_group": "P6_3/mmc", "share_of_atoms": 0.467, "formation_energy_eV_per_atom": -1.427, "structure_is_from": "the Materials Project"}, {"formula": "WC", "space_group": "P-6m2", "share_of_atoms": 0.267, "formation_energy_eV_per_atom": -0.177, "structure_is_from": "the Materials Project"}, {"formula": "Ti3S4", "space_group": "P6_3/m", "share_of_atoms": 0.233, "formation_energy_eV_per_atom": -1.663, "structure_is_by_analogy": true}, {"formula": "W", "share_of_atoms": 0.033}], "energy_above_that_mixture_meV_per_atom": 95}, "structure": {"cell": {"a": 9.712, "b": 5.615, "c": 11.562, "beta": 106.17}, "sites": [["Ti", "8f", 0.1157, 0.0838, 0.098], ["Ti", "8f", 0.2176, 0.083, 0.402], ["W", "8f", 0.0551, 0.4161, 0.9126], ["C", "4c", 0.25, 0.25, 0], ["C", "8f", 0.0857, 0.2437, 0.5001], ["S", "4e", 0, 0.9106, 0.25], ["S", "8f", 0.1639, 0.4196, 0.2503]], "relaxed_in": "r²SCAN", "before_relaxation": {"source": "a calculated one from the Open Quantum Materials Database", "space_group": "C2/c", "cell": {"a": 9.705, "b": 5.605, "c": 11.657, "beta": 106.02}, "sites": [["Ti", "8f", 0.116, 0.0794, 0.0989], ["Ti", "8f", 0.2154, 0.0856, 0.4009], ["W", "8f", 0.0573, 0.414, 0.9118], ["C", "4c", 0.25, 0.25, 0], ["C", "8f", 0.0841, 0.2478, 0.5], ["S", "4e", 0, 0.9113, 0.25], ["S", "8f", 0.1642, 0.4199, 0.2502]]}}, "notes_on_the_results": {"notes": ["Through its 3 C and 3 S, each Ti shares a face with 1 Ti, edges with 5 Ti and 4 W, and corners with 5 Ti (Ti–C/S–Ti 135 to 180°) and 4 W. Through its 3 C and 3 S, W shares a face with 1 W, edges with 8 Ti and 1 W, and corners with 8 Ti and 1 W (W–C–W 180°).", "The formation energy is relative to ω-Ti (lower in r²SCAN than its usual form), bcc W, graphite and orthorhombic S₈.", "No lower state came from starting with parallel spins."]}, "run_times": {"relaxation_and_ground_state": ["The learned potential PET-MAD, first guess at the structure, which DFT may not use (24 atoms): 14 s on 4 vCPUs (AMD EPYC).", "Our DFT code, r²SCAN single point (24 atoms, 32 k-points, spin-polarised): 50 s on 4 vCPUs (Intel Xeon).", "Our DFT code, r²SCAN single point, 4 runs (24 atoms): from 12 s (120 k-points, light settings) to 34 s (288 k-points) on 16 vCPUs (Intel Xeon), summing to 81 s.", "Our DFT code, r²SCAN relaxation (24 atoms, 144 k-points, 8 steps): 46 s on 16 vCPUs (Intel Xeon).", "Our DFT code, r²SCAN single point with band energies (24 atoms, 144 k-points, bands at 219 k-points): 46 s on 16 vCPUs (Intel Xeon).", "Our DFT code, r²SCAN single point with density of states (24 atoms, 64 k-points, 512-point k-mesh for the density of states): 10 s on 16 vCPUs (AMD EPYC).", "Our DFT code, r²SCAN+SOC single point with density of states (24 atoms, 64 k-points, 512-point k-mesh for the density of states): 83 s on 16 vCPUs (Intel Xeon).", "Together these used 75 vCPU-minutes."]}}